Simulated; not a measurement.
{"formula": "ZnFeIrO6", "space_group": "P-31c", "property": "altermagnetism and spin splitting", "method": {"name": "r²SCAN+U (U = 2.5 eV on Fe)", "program": "dft", "known_error": "Its classing of a given order agreed with a second analysis for all 137 antiferromagnets in our tests, so it is as sure as the calculated order and structure."}, "notes": ["These values belong to the calculated collinear order, which may well not be the real one, and another order would have others.", "The values leave out spin–orbit coupling.", "The remaining notes are on the crystal's structure and ground state.", "The magnetic orders were compared without spin–orbit coupling, which is strong on Ir, and can change which is lowest.", "r²SCAN+U can choose the wrong magnetic order, or give one to a crystal that really has none."], "caution": "The crystal's structure or ground state is in some doubt; see the notes after the results.", "structure": {"cell": {"a": 5.008, "c": 8.799}, "sites": [["Zn", "2b", 0, 0, 0], ["Fe", "2c", "1/3", "2/3", 0.25], ["Ir", "2d", "2/3", "1/3", 0.25], ["O", "12i", 0.0035, 0.3527, 0.6318]], "relaxed_in": "r²SCAN+U (U = 2.5 eV on Fe)", "starting_structure": "a calculated one from the Alexandria database"}, "values": {"is_altermagnet": false, "largest_spin_moment_within_a_sphere_μB": 3.49}, "ground_state": {"method": "r²SCAN+U", "program": "dft", "energy_above_hull_meV_per_atom": 120, "magnetic_order": "antiferromagnetic", "kind_of_order_is_decided_in_this_method": false}, "notes_on_the_results": {"notes": ["In the calculated order, spins are opposed in 1/3 of the Fe–Ir pairs at 2.89 Å. The real crystal's pattern can be another.", "It isn't an altermagnet, since a translation takes one spin's atoms to the other's, which makes the two spins' bands the same at every k-point. None of the orders that were searched is one.", "The remaining notes are on the crystal's structure and ground state.", "The magnetic order is undecided, since the states that were compared may fill their orbitals differently.", "In its magnetic order, a distortion strains the crystal by up to 1.7% and shifts atoms by up to 0.08 Å, which is averaged out in the structure that is given.", "The ground state's band edges weren't searched for again with spin–orbit coupling, so its gap with that may be too wide.", "The crystal has moments on Ir, which has no U, and in our tests on such compounds so narrow a gap in r²SCAN+U was typically a seventh of HSE06's."]}}